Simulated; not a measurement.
{"formula": "CsBiGeS4", "space_group": "P2_1/c", "property": "electric field gradients and quadrupole couplings", "method": {"name": "r²SCAN+rVV10", "program": "dft", "known_error": "In our tests on 74 crystals, 83 quadrupole couplings of various elements lay typically 10% from the measured ones, and within 25% four times in five, though small ones can be far off."}, "notes": ["The gradients are for atoms at rest. Vzz is the tensor's principal value of largest size. A coupling is the size of eQVzz/h, for the isotope's tabulated quadrupole moment Q (Stone, IAEA, INDC(NDS)-0833, 2021, and for Bi arXiv:2503.19488). A site's number counts its element's sites in the structure's order. The gradients are calculated with harder PAW data than usual, which can change the gradients at elements other than Bi by about a tenth.", "Spin–orbit coupling is left out, which can move the gradients at and beside Bi. In our tests it moved some heavy elements' by next to nothing, and Bi's in Bi₂Se₃ by over half.", "The remaining notes are on the crystal's structure and ground state.", "Without spin–orbit coupling, the gap in r²SCAN+rVV10 of a compound of Pb, Bi or Po can be far wider than the real one, as it is in PbTe and Bi₂Te₃.", "With spin–orbit coupling a gap in r²SCAN+rVV10 is usually too narrow, so it needn't be nearer the real one than the gap without."], "caution": "Some of these results are doubtful; see the notes after them.", "values": {"sites": {"Cs": {"Vzz_1e21_V_per_m2": 5.79, "asymmetry": 0.12, "isotope": "133Cs", "quadrupole_coupling_size_MHz": 0.48, "highest_NQR_line_MHz": 0.103}, "Bi": {"Vzz_1e21_V_per_m2": 10.2, "asymmetry": 0.49, "Vzz_axis": "at 78° to its shortest bond (to S)", "isotope": "209Bi", "quadrupole_coupling_size_MHz": 104, "highest_NQR_line_MHz": 17.0}, "Ge": {"Vzz_1e21_V_per_m2": -2.69, "asymmetry": 0.98, "isotope": "73Ge", "quadrupole_coupling_size_MHz": 12.7, "highest_NQR_line_MHz": 1.95}, "S1": {"Vzz_1e21_V_per_m2": -10.3, "asymmetry": 0.8, "isotope": "33S", "quadrupole_coupling_size_MHz": 17.2, "highest_NQR_line_MHz": 9.48}, "S2": {"Vzz_1e21_V_per_m2": -12.4, "asymmetry": 1.0, "isotope": "33S", "quadrupole_coupling_size_MHz": 20.9, "highest_NQR_line_MHz": 12.0}, "S3": {"Vzz_1e21_V_per_m2": 10.7, "asymmetry": 0.27, "isotope": "33S", "quadrupole_coupling_size_MHz": 17.9, "highest_NQR_line_MHz": 9.05}, "S4": {"Vzz_1e21_V_per_m2": 9.99, "asymmetry": 0.86, "isotope": "33S", "quadrupole_coupling_size_MHz": 16.8, "highest_NQR_line_MHz": 9.36}}}, "structure": {"cell": {"a": 6.543, "b": 6.847, "c": 18.995, "beta": 111.41}, "sites": [["Cs", "4e", 0.2103, 0.2523, 0.4667], ["Bi", "4e", 0.3166, 0.7054, 0.2766], ["Ge", "4e", 0.1228, 0.2267, 0.6621], ["S", "4e", 0.1471, 0.1689, 0.7806], ["S", "4e", 0.2267, 0.7547, 0.4096], ["S", "4e", 0.3127, 0.5157, 0.1402], ["S", "4e", 0.3007, 0.008, 0.1496]], "relaxed_in": "r²SCAN+rVV10", "starting_structure": "a measured one from the Crystallography Open Database"}, "ground_state": {"method": "r²SCAN+rVV10", "program": "dft", "energy_above_hull_meV_per_atom": 0, "magnetic_order": "none"}, "notes_on_the_results": {"notes": ["By Löwdin's projections, Bi's p orbital along the axis of Vzz holds 0.68 electrons, and the two across it 0.70 each on average. These counts move charge from anions to cations, so they compare only between sites with like neighbours, and to about 0.03 electron. In our tests an imbalance of under 0.2 electron followed the gradient poorly.", "Where the asymmetry is near 1, Vzz's sign and axis say little."]}, "run_times": {"this_property": ["r²SCAN+rVV10 single point with electric field gradients (28 atoms, 60 k-points, 800 eV cutoff): 54 s on 16 vCPUs (AMD EPYC).", "r²SCAN+rVV10 single point (28 atoms, 60 k-points): 67 s on 16 vCPUs (Intel Xeon).", "Together these used 32 vCPU-minutes."]}}